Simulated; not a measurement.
{"material": "amorphous Sb₅₈Te₄₂", "nominal_atomic_percent": {"Sb": 58.0, "Te": 42.0}, "how_its_cells_were_made": "A learned potential (a NEP) cooled 6 melts of about 100 atoms (starting temperature 1200 K) at 2.1 to 6.3 K/ps, under 0.3 GPa, and another, PET-MAD, annealed them. VASP, in r²SCAN+rVV10 without spin, then relaxed each glass's atoms and volume at 0 K. The melts were cooled under a load, which was chosen to bring six trial glasses near their measured densities. So fast a quench leaves more disorder than a real glass has, and the composition may really crystallise or unmix.", "cell": "Number 6 of 6. One cell's values scatter about the glass's.", "atoms_in_the_cell": {"Sb": 58, "Te": 42}, "structure": {"method": "A learned potential's quench, last relaxed in r²SCAN+rVV10 by our DFT code.", "cubic_cell_side_angstrom": 15.001, "positions_angstrom": {"Sb": [[14.96, 8.38, 4.01], [6.58, 1.82, 6.99], [9.72, 0.68, 4.01], [6.34, 13.18, 3.54], [10.59, 8.06, 2.91], [4.58, 14.38, 9.08], [7.43, 4.44, 5.97], [9.67, 10.66, 3.88], [6.93, 7.42, 14.24], [13.34, 2.72, 3.78], [2.34, 6.35, 0.85], [13.93, 1.68, 8.58], [1.01, 6.49, 9.48], [4.21, 2.69, 10.16], [13.0, 6.07, 1.01], [6.12, 8.68, 2.4], [7.45, 11.07, 9.31], [0.07, 7.41, 14.3], [0.31, 10.21, 0.21], [12.17, 11.96, 3.14], [2.78, 12.08, 3.85], [3.18, 10.65, 8.88], [14.99, 4.71, 12.22], [11.3, 2.54, 1.87], [10.83, 8.26, 7.68], [5.14, 4.23, 4.01], [2.12, 6.68, 6.76], [0.56, 2.79, 0.99], [0.77, 2.33, 10.77], [10.09, 6.79, 0.13], [12.21, 7.23, 5.17], [13.13, 9.48, 1.97], [14.86, 13.44, 6.02], [1.28, 2.91, 5.11], [11.85, 5.1, 10.51], [14.6, 0.14, 12.2], [7.23, 5.37, 12.13], [7.62, 0.84, 11.54], [11.0, 10.92, 14.41], [5.83, 1.5, 0.88], [9.87, 5.6, 8.45], [3.75, 14.32, 13.0], [11.85, 4.37, 5.68], [11.23, 13.5, 11.28], [11.18, 13.1, 7.31], [5.82, 5.81, 8.48], [2.22, 4.07, 14.01], [9.32, 14.34, 0.87], [7.05, 2.95, 9.56], [8.82, 5.03, 2.16], [6.89, 10.09, 13.1], [11.87, 1.12, 12.6], [10.05, 9.04, 12.33], [7.93, 7.18, 9.96], [13.74, 9.94, 10.58], [4.5, 10.29, 14.84], [9.36, 2.29, 6.42], [5.99, 13.45, 11.39]], "Te": [[12.63, 7.88, 12.3], [0.69, 0.2, 14.8], [9.96, 4.76, 12.79], [8.53, 13.3, 5.39], [2.09, 13.3, 9.84], [2.81, 2.22, 2.76], [3.89, 5.5, 10.69], [5.11, 2.15, 12.79], [1.67, 10.84, 6.19], [13.29, 11.95, 13.16], [13.04, 3.8, 14.19], [2.74, 11.51, 13.03], [13.95, 4.42, 7.62], [9.17, 14.32, 9.37], [8.51, 1.8, 14.8], [12.11, 14.99, 0.73], [4.12, 6.8, 3.88], [8.11, 9.31, 7.13], [12.41, 0.27, 5.69], [0.35, 13.61, 3.29], [1.65, 8.79, 11.0], [10.83, 10.54, 10.04], [2.14, 9.32, 2.22], [11.31, 2.31, 9.98], [3.31, 4.1, 6.8], [5.12, 13.69, 0.46], [5.5, 9.4, 10.7], [8.04, 7.14, 4.01], [6.92, 1.26, 3.45], [1.55, 0.72, 6.97], [12.7, 11.0, 5.75], [13.94, 8.18, 8.21], [4.47, 8.13, 7.36], [8.18, 10.69, 1.47], [4.03, 7.65, 13.73], [5.51, 12.13, 7.51], [13.37, 13.28, 9.12], [4.18, 14.3, 5.04], [5.54, 10.48, 4.53], [0.31, 5.59, 3.18], [6.19, 4.69, 1.26], [9.17, 12.93, 13.4]]}}, "density": {"method": "The volume that VASP's r²SCAN+rVV10 gave after the learned potential's quench.", "known_error": "It was about 4% under the measured density in 32 chalcogenide glasses and films.", "g_per_cm3": 6.11}, "thermal_conductivity": {"method": "Calculated by the harmonic theory of Allen and Feldman, in r²SCAN+rVV10 without spin, by our plane-wave PAW DFT code. That relaxed the cell's atoms again at its volume, to 0.003 eV/Å, and found its force constants by perturbation theory, at 300 eV and Γ. They were interpolated to 4×4×4 wavevectors. The long-ranged forces of the Born charges are left out in this cell, where the filled and empty levels at that k-point, which may be a defect's, lie within 0.5 eV, and the levels there are smeared by 0.05 eV. A mode's diffusivity sums its couplings to the others by the heat flux, and we gave that sum's delta function a Gaussian's standard deviation of 0.27 meV, which is four spacings of the lower half of the modes. The modes have Bose–Einstein statistics, and the structure is frozen at every temperature. Anharmonicity, the long free paths of sound waves, any electrons' heat and a film's interfaces are left out.", "known_error": "It usually reads low, and it failed its check on changes. For about 35 chalcogenide glasses and films at room temperature, it gave a median of about 0.75 of the measured value, and 0.6 to 1.15 for eight in ten. Most bulk selenides read about 0.7, as did Ge₂Sb₂Te₅, the best-measured film, while one laboratory's films and two Te-rich glasses mostly read high. It followed the changes among bulk Ge–Ga–Se glasses, but among like tellurides it did worse than assuming none. Other temperatures are unchecked, and many such glasses soften or crystallise below 600 K.", "at_300_k_w_per_m_k": 0.184, "along_x_y_and_z_at_300_k_w_per_m_k": [0.19, 0.176, 0.187], "by_temperature_w_per_m_k": {"100 K": 0.172, "150 K": 0.179, "200 K": 0.182, "250 K": 0.183, "300 K": 0.184, "400 K": 0.185, "500 K": 0.185, "600 K": 0.185}}, "notes_on_the_results": {"remarks": ["6 of the 6 melts showed Bragg peaks at first, and ended amorphous only when cooled again, faster."]}, "run_times": ["r²SCAN+rVV10 relaxation, perturbation theory and Allen–Feldman sums in our DFT code (100 atoms): 3,225 s on 16 vCPUs (AMD EPYC)."]}